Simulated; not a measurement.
{"formula": "Ba2V2Te2O11", "space_group": "P2_1/m", "property": "relaxed structure and ground state", "method": {"name": "PBE+D3", "program": "dft", "in_general": "The crystal is relaxed with density functional theory in a plane-wave PAW code, using PBE+D3, with spin. That is PBE, a GGA functional, with the D3(BJ) correction for dispersion forces. DFT starts from a learned potential's guess (PET-MAD or PET-OMat) where that lies near the starting structure, and from the starting structure too where the guess goes far. A few collinear magnetic orders are tried wherever a moment survives, and the relaxation keeps the starting symmetry unless such an order lowers it. All this is at 0 K, for perfectly ordered crystals, without zero-point energy, spin–orbit coupling or a Hubbard U."}, "values": {"volume_Å3_per_atom": 16.28, "density_g_per_cm3": 4.85, "formation_energy_eV_per_atom": -2.204, "band_gap_eV": 3.21, "least_direct_gap_eV": 3.22, "magnetic_order": "none"}, "structure": {"cell": {"a": 7.506, "b": 7.697, "c": 9.603, "beta": 93.75}, "sites": [["Ba", "2e", 0.1295, 0.25, 0.357], ["Ba", "2e", 0.8634, 0.25, 0.9246], ["V", "2e", 0.3921, 0.25, 0.0787], ["V", "2e", 0.6816, 0.25, 0.5137], ["Te", "4f", 0.2907, 0.0341, 0.7394], ["O", "2e", 0.1952, 0.25, 0.6463], ["O", "2e", 0.3478, 0.25, 0.8919], ["O", "2e", 0.4822, 0.25, 0.4295], ["O", "2e", 0.6204, 0.25, 0.1235], ["O", "2e", 0.6667, 0.25, 0.6849], ["O", "4f", 0.0798, 0.5184, 0.8218], ["O", "4f", 0.1952, 0.5673, 0.5474], ["O", "4f", 0.2985, 0.0739, 0.1452]], "relaxed_in": "PBE+D3", "starting_structure": "a measured one from the Crystallography Open Database", "before_relaxation": {"space_group": "P2_1/m", "cell": {"a": 7.508, "b": 7.669, "c": 9.571, "beta": 93.57}, "sites": [["Ba", "2e", 0.128, 0.25, 0.3601], ["Ba", "2e", 0.8707, 0.25, 0.9299], ["V", "2e", 0.3898, 0.25, 0.077], ["V", "2e", 0.6846, 0.25, 0.5144], ["Te", "4f", 0.2884, 0.0362, 0.739], ["O", "2e", 0.1929, 0.25, 0.6481], ["O", "2e", 0.3382, 0.25, 0.8904], ["O", "2e", 0.4839, 0.25, 0.437], ["O", "2e", 0.6163, 0.25, 0.1204], ["O", "2e", 0.6766, 0.25, 0.6842], ["O", "4f", 0.0812, 0.5203, 0.8214], ["O", "4f", 0.1947, 0.5665, 0.5503], ["O", "4f", 0.2966, 0.0747, 0.1442]]}}, "measured": ["Measured at an unlisted temperature: a = 7.508 Å, b = 7.669 Å, c = 9.571 Å and β = 93.57° (Zhang et al., Inorganic Chemistry, 2010; COD 4317374). The relaxed volume is 0.7% larger. In the measured cell, the relaxed fractional coordinates put every atom within 0.08 Å of its measured place."], "notes_on_the_results": {"notes": ["Relaxed Ba₂V₂Te₂O₁₁: space group P2_1/m, 34 atoms in the primitive cell, 16.28 Å³ per atom, 4.85 g/cm³", "Neighbours: Ba1 has 10 O at 2.69 to 3.07 Å. Ba2 has 8 O at 2.65 to 3.02 Å [2 more O at 3.67 to 3.77 Å]. V1 and V2 have 4 O at 1.65 to 1.80 Å [VO₄ tetrahedron, angles 103 to 113°]. Te has 4 O at 1.86 to 2.24 Å. O1 has 2 Te at 2.00 Å (113° apart) and 1 Ba at 2.79 Å. O2 has 1 V at 1.80 Å and 2 Te at 2.24 Å. O3, O4 and O5 have 1 V at 1.65 to 1.74 Å and 1 Ba at 2.65 to 2.73 Å. O6 has 1 Te at 1.86 Å and 3 Ba (1 at 2.84, 1 at 2.87 and 1 at 3.02 Å). O7 has 1 V at 1.80 Å, 1 Te at 2.09 Å (V–O–Te 115°) and 2 Ba at 3.01 and 3.07 Å. O8 has 1 V at 1.67 Å and 2 Ba at 2.81 and 2.83 Å. The shortest Ba–V distance is 3.42 Å.", "Formation energy: −2.204 eV per atom, from bcc Ba (space group Im-3m), bcc V (space group Im-3m), trigonal Te (space group P3_121) and O₂ molecules.", "Magnetism: no moments survive from a start with parallel spins.", "Band gap (PBE+D3): 3.21 eV, indirect, from the zone-boundary point k = (0.5, 0, 0) to the zone-boundary point k = (0.5, 0, −0.5). The least direct gap is 3.22 eV, at the zone-boundary point k = (0.5, 0, −0.5). Here k is in the reciprocal axes of the conventional cell."]}, "run_times": {"this_calculation": ["The learned potential PET-OMat, first guess at the structure, which DFT may not use (34 atoms): 14 s on 4 vCPUs (Intel Xeon).", "PBE+D3 single point, 2 runs (34 atoms): 9 s (72 k-points) and 19 s (3×3×3 k-mesh, spin-polarised) on 16 vCPUs (AMD EPYC).", "PBE+D3 relaxation (34 atoms, 3×3×3 k-mesh, 9 steps): 12 s on 16 vCPUs (AMD EPYC).", "PBE+D3 single point with band energies, 2 runs (34 atoms, 3×3×3 k-mesh): 7 s (bands at 21 k-points) and 12 s (bands at 54 k-points) on 16 vCPUs (AMD EPYC).", "s-dftd3, D3 dispersion energies at several volumes (34 atoms): 1 s on 4 vCPUs (AMD EPYC).", "Together these used 17 vCPU-minutes."]}}